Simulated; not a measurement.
{"formula": "CePdIn4", "space_group": "Cmcm", "property": "surface energy and work function", "of": {"face": "(0 0 1)", "termination": "half a plane of CePdIn, with In at 1.48 Å beneath it as cut"}, "method": {"name": "r²SCAN on a slab", "program": "dft", "known_error": "In our r²SCAN tests on four faces of Fe and Ni, work functions were 0.25 to 1.0 eV too low, and Fe's mean surface energy matched measurement; other magnets' are untested."}, "notes": ["The slab was started in the crystal's magnetic order, and no other was tried at the face.", "Its f electrons can settle in other orbitals than the crystal's, which isn't checked directly. In our tests that moved a metal's surface energy by about 0.1 J/m², and made an oxide's far too high.", "The surface stress is rough: in our test on one face of a metal, it went from 0.8 to 1.9 N/m with the mesh and the thickness.", "The moments are sizes, for each element's outermost atoms, however deep those lie. Each is within a sphere whose radius is about 0.4 of its atom's shortest bond, so a change in that bond at the face changes the value by that alone.", "The cut leaves half of one plane on each side, and a face that ends in a whole plane can have very different values.", "The cut breaks 17.9 Ce–In (3.35 to 3.75 Å), 15.4 In–In (2.96 to 3.66 Å), 7.7 Pd–In (2.69 to 2.81 Å) and 2.6 Ce–Pd (3.54 Å) bonds per nm², for the two new faces together.", "The slab is bare and stoichiometric. A learned potential (PET-OMat) chose its cut and starting positions, from which r²SCAN relaxed it, with its middle held. A reconstruction may have been missed, and no other thickness was tried.", "The remaining notes are on the crystal's structure and ground state.", "r²SCAN leaves the 4f electron of trivalent Ce at the Fermi level, which can make an insulator a metal. A partly filled 4f shell has several states in r²SCAN, and a calculation can end in one that is up to 0.1 eV per atom above the lowest.", "r²SCAN can give a metal moments that are too large, or that the real one lacks, and can choose the wrong order."], "caution": "The crystal's structure or ground state is in some doubt; see the notes after the results.", "structure": {"cell": {"a": 4.568, "b": 17.077, "c": 7.319}, "sites": [["Ce", "4c", 0, 0.3826, 0.25], ["Pd", "4c", 0, 0.724, 0.25], ["In", "4a", 0, 0, 0], ["In", "4c", 0, 0.5695, 0.25], ["In", "8f", 0, 0.184, 0.0476]], "relaxed_in": "r²SCAN", "starting_structure": "a calculated one from the Materials Project", "slab": {"atoms": 48, "thickness_A": 14.6, "surface_cell": {"a": 8.84, "b": 9.14, "gamma": 105.0}}}, "values": {"surface_energy_J_per_m2": 1.01, "work_function_eV": 3.58, "tensile_surface_stress_averaged_over_directions_N_per_m": 0.5, "outer_atoms_move_out_from_slab_middle_A": {"Ce": -0.5, "Pd": -0.7, "In": -0.01}, "moment_within_spheres_of_topmost_atoms_μB": {"Ce": 1.09}, "their_moment_within_spheres_in_the_crystal_μB": {"Ce": 1.05}}, "ground_state": {"method": "r²SCAN", "program": "dft", "energy_above_hull_meV_per_atom": 0, "magnetic_order": "antiferromagnetic", "kind_of_order_is_decided_in_this_method": false}, "notes_on_the_results": {"notes": ["Another cut of this face gives 1.01 J/m², as the mean of its two sides.", "Another cut of this face gives 1.0 J/m².", "The remaining notes are on the crystal's structure and ground state.", "The magnetic order is undecided, since the states that were compared may fill their orbitals differently."]}, "run_times": {"this_property": ["The learned potential PET-OMat, first guess at the structure, which DFT may not use (24 atoms): 14 s on 4 vCPUs (AMD EPYC).", "The learned potential PET-OMat, screening and relaxations of candidate slabs, 3 runs (at most 96 atoms): from 73 s (1 face) to 5.1 min (12 faces) on 16 vCPUs, summing to 8.2 min.", "r²SCAN relaxation in a fixed cell, 6 runs (spin-polarised, cell with vacuum): from 10 min to 17 min (both of those: 48 atoms, 20 k-points, 6 steps) on 16 vCPUs (AMD EPYC), summing to 84 min.", "r²SCAN single point, 7 runs (spin-polarised): from 4.2 min (24 atoms, 378 k-points) to 33 min (48 atoms, 42 k-points, cell with vacuum) on 16 vCPUs, summing to 1.8 h.", "r²SCAN single point (24 atoms, 392 k-points, spin-polarised): 14 s on one H100 GPU.", "r²SCAN single point (48 atoms, 42 k-points, spin-polarised, cell with vacuum): 6.9 min on 32 vCPUs (AMD EPYC).", "Together these used 57 vCPU-hours and 14 s of an H100.", "These runs were for 6 cuts of its faces together."]}}